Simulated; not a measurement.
{"formula": "C12H10CoN2O6", "space_group": "C2/c", "property": "orbital make-up of the electronic states", "method": {"name": "r²SCAN+rVV10, with Löwdin's projections of the states", "program": "our DFT code", "known_error": "In our tests on 61 crystals, our DFT code and VASP agreed within 0.05 eV on a centre and 1 point on a share nine times in ten, but another choice of orbitals often changes a share by 10 to 60% of itself, and typically moves a centre by 0.1 eV, or by 0.3 for an early metal's d and 0.7 for a metal's p."}, "notes": ["Our DFT code projects the states on free atoms' orbitals, made orthogonal by Löwdin's method, and our own script averages over energy, so counts and shares are approximate.", "A shell's centre is the mean energy of the middle 80% of its filled states, over all its element's atoms, and its marks are the means around their 10% and 90% points. Its count includes its share of the bonds, so a formally empty shell has one too.", "What a shell has below the lowest energy that is counted, as in the 2s bands of N, O and F, is left out, so its count can be short.", "Energies are from the valence-band top, and states are counted down to −12 eV. A shell may have gaps between its marks, so its centre is a mean and needn't be a level. Weight in a distant band can pull a mark far out, and the centre too.", "The shares of the highest filled and the lowest empty state are means over any states that are degenerate with them. Those within 0.3 eV can differ, since a flatter band nearby can outweigh that state.", "The rest of the states lies in shells that aren't named, such as most elements' outer s, or in no orbital, as between the atoms. Most metals' empty p shells aren't projected on, so their neighbours' counts and shares take in part of that weight.", "The remaining notes are on the crystal's structure and ground state.", "Without a U, the gap in r²SCAN+rVV10 of a compound with moments on an open d shell can be several times too narrow.", "r²SCAN+rVV10 can choose the wrong magnetic order, or give one to a crystal that really has none."], "structure": {"cell": {"a": 11.088, "b": 7.823, "c": 12.848, "beta": 99.31}, "sites": [["N", "8f", 0.0654, 0.0896, 0.3428], ["H", "8f", 0.1262, 0.2962, 0.0268], ["H", "8f", 0.1509, 0.2392, 0.4635], ["H", "8f", 0.1872, 0.4354, 0.2022], ["H", "8f", 0.2133, 0.0112, 0.084], ["H", "8f", 0.2492, 0.2654, 0.2602], ["Co", "4e", 0, 0.2943, 0.25], ["C", "8f", 0.0229, 0.3748, 0.6476], ["C", "8f", 0.0285, 0.0667, 0.8061], ["C", "8f", 0.0437, 0.2084, 0.874], ["C", "8f", 0.1127, 0.1879, 0.9738], ["C", "8f", 0.1277, 0.1087, 0.4399], ["C", "8f", 0.1585, 0.0288, 0.0069], ["O", "8f", 0.0391, 0.4891, 0.3631], ["O", "8f", 0.1374, 0.3654, 0.6712], ["O", "8f", 0.1776, 0.3117, 0.2142]], "relaxed_in": "r²SCAN+rVV10", "starting_structure": "a measured one from the Crystallography Open Database"}, "values": {"filled_shells": {"N 2p": {"electrons_per_atom": 3.3, "centre_eV": -5.24, "lower_mark_eV": -9.0, "upper_mark_eV": -2.2}, "H 1s": {"electrons_per_atom": 0.5, "centre_eV": -7.19, "lower_mark_eV": -9.9, "upper_mark_eV": -4.3}, "Co 3d": {"electrons_per_atom": 7.2, "centre_eV": -1.84, "lower_mark_eV": -5.0, "upper_mark_eV": -0.1}, "C 2p": {"electrons_per_atom": 2.4, "centre_eV": -5.93, "lower_mark_eV": -9.6, "upper_mark_eV": -2.3}, "O 2p": {"electrons_per_atom": 4.8, "centre_eV": -4.66, "lower_mark_eV": -8.7, "upper_mark_eV": -2.0}}, "shares_within_0.3_eV_of_the_valence_band_top_percent": {"Co 3d": 88, "O 2p": 5, "C 2p": 4, "the rest": 1}, "shares_within_0.3_eV_of_the_conduction_band_bottom_percent": {"C 2p": 50, "Co 3d": 30, "N 2p": 13, "O 2p": 3, "the rest": 3}, "shares_of_the_highest_filled_state_percent": {"Co 3d": 82, "O 2p": 9, "C 2p": 8, "N 2p": 1, "the rest": 1}, "shares_of_the_lowest_empty_state_percent": {"C 2p": 72, "N 2p": 18, "O 2p": 4, "Co 3d": 3, "the rest": 4}}, "ground_state": {"method": "r²SCAN+rVV10", "program": "our DFT code", "energy_above_hull_meV_per_atom": 179, "magnetic_order": "antiferromagnetic"}, "run_times": {"this_property": ["Our DFT code, r²SCAN+rVV10 single point with density of states (124 atoms, 36 k-points, 225-point k-mesh for the density of states, spin-polarised): 15 min on 16 vCPUs (AMD EPYC)."]}}